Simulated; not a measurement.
{"formula": "C26H20CoN10S2", "space_group": "C2/m", "property": "lattice thermal conductivity", "of": {"temperature_K": 600}, "method": {"name": "the phonons' Boltzmann equation by relaxation times, with three-phonon and isotope scattering but none by spins, and wave-like tunnelling between branches, on forces from r²SCAN+rVV10", "program": "The DFT code and phono3py 4.13, with our own scripts for the force constants", "known_error": "In our tests near 300 K, some in PBEsol, crystals that were too anharmonic for this method or had imaginary modes came out at 0.3 to 4 times the measured value."}, "notes": ["The forces are those of the antiferromagnetic state that was calculated, at 0 K. Heat that the spins carry is left out, and so is their scattering of phonons. That scattering would lower the lattice's part, above all where the spins are disordered. In our test at 300 K, MnF₂, MnO and MnTe, and NiO and Fe₂O₃ with a U, came out at 0.7 to 1.4 times their measured conductivities, but Cr₂O₃ at 3.4 times.", "Hydrogen's zero-point motion is large, and its effect on the force constants is left out.", "Wavevectors q are in the reciprocal axes of the conventional cell.", "The remaining notes are on the crystal's structure and ground state.", "Without a U, the gap in r²SCAN+rVV10 of a compound with moments on an open d shell can be several times too narrow.", "r²SCAN+rVV10 can choose the wrong magnetic order, or give one to a crystal that really has none."], "caution": "Some of these results are doubtful; see the notes after them.", "structure": {"cell": {"a": 7.118, "b": 17.105, "c": 10.418, "beta": 107.76}, "sites": [["Co", "2a", 0, 0, 0], ["C", "4h", 0, 0.1614, 0.5], ["C", "4h", 0, 0.3246, 0.5], ["C", "4i", 0.2151, 0, 0.7651], ["C", "8j", 0.074, 0.283, 0.6192], ["C", "8j", 0.0778, 0.2017, 0.6201], ["C", "8j", 0.1109, 0.3052, 0.8611], ["C", "8j", 0.2098, 0.3594, 0.953], ["C", "8j", 0.2347, 0.1116, 0.2334], ["N", "4i", 0.1281, 0, 0.845], ["N", "8j", 0.1476, 0.3241, 0.7423], ["N", "8j", 0.1931, 0.0898, 0.1065], ["H", "4h", 0, 0.098, 0.5], ["H", "4h", 0, 0.3878, 0.5], ["H", "8j", 0.0182, 0.2564, 0.8673], ["H", "8j", 0.1433, 0.1701, 0.7132], ["H", "8j", 0.1812, 0.0845, 0.3089], ["H", "8j", 0.2153, 0.3666, 0.0567], ["S", "4i", 0.3336, 0, 0.6543]], "relaxed_in": "r²SCAN+rVV10", "starting_structure": "a measured one from the Crystallography Open Database"}, "values": {"conductivity_W_per_m_K": null}, "ground_state": {"method": "r²SCAN+rVV10", "program": "dft", "energy_above_hull_meV_per_atom": 224, "magnetic_order": "antiferromagnetic", "kind_of_order_is_decided_in_this_method": false}, "notes_on_the_results": {"notes": ["The conductivity isn't settled, since the fitted force constants give imaginary phonons, among them one of 5i cm⁻¹ at q = (0, 1/3, 0) (in the Brillouin zone of C2/m), with 52% of its kinetic energy on C, 22% on N, 11% on S and 10% on Co, which may be the fit's error or a real instability.", "With the imaginary modes simply left out, phono3py gives 1.3 W/(m K) at 600 K, as a mean over directions, with principal values from 0.69 to 1.9. That is by relaxation times and tunnelling, and without four-phonon scattering. It may be far off, and counts as no value. In our test in DFT, five real crystals with modes of up to 110i cm⁻¹ came out at 0.3 to 1.9 times their measured conductivities.", "In its harmonic spectrum, by frozen waves, a mode at Γ or on the zone's boundary is too soft, beside the calculation's noise, to be sure of its frequency or that it's real.", "The remaining notes are on the crystal's structure and ground state.", "Its volume ends 5% smaller than in the measured structure from which it began. The calculation leaves out thermal and zero-point expansion."]}, "run_times": {"this_property": ["Drawing of randomly displaced supercells: 34 s on 4 vCPUs (AMD EPYC).", "r²SCAN+rVV10 single point, 40 runs (spin-polarised): from 4.0 min (354 atoms, 2 k-points) to 22 min (354 atoms, 12 k-points) on 16 vCPUs (Intel Xeon), summing to 6.2 h.", "PBEsol+U single point, 2 runs (118 atoms, 12 k-points, spin-polarised): 27 to 31 s each on 16 vCPUs (Intel Xeon).", "PBEsol+U search for the lowest filling of the orbitals (118 atoms, 4 k-points, spin-polarised, light settings): 2.1 min on 16 vCPUs (Intel Xeon).", "PBEsol+U relaxation, 3 runs (118 atoms, spin-polarised): from 53 s (12 k-points, 2 steps) to 4.8 min (12 k-points, 17 steps) on 16 vCPUs (Intel Xeon), summing to 6.8 min.", "PBEsol+U single point with band energies, 2 runs (118 atoms, 30 k-points, spin-polarised): 84 s (bands at 21 k-points) and 2.0 min (bands at 51 k-points) on 16 vCPUs (Intel Xeon).", "PBEsol+U DFPT permittivity and Born charges with their ground state (118 atoms, 12 k-points, further k-points of its own for the field's response, spin-polarised): 14 min on 16 vCPUs (Intel Xeon).", "phono3py, harmonic phonons, after a fit of force constants to given forces (59 atoms, 90 q-points): 22 min on 32 vCPUs (AMD EPYC).", "phono3py, phonon Boltzmann transport by relaxation times with three-phonon scattering, after a fit of force constants to given forces (59 atoms, 90 q-points): 31 min on 32 vCPUs (Intel Xeon).", "Together these used 134 vCPU-hours."]}}